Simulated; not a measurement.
{"formula": "Gd2Ge2O7", "space_group": "P4_12_12", "property": "band gap", "method": {"name": "HSE06, without phonons or spin–orbit coupling", "program": "dft"}, "notes": ["HSE06 with spin–orbit coupling isn't set up here for magnets.", "The remaining notes are on the crystal's structure and ground state.", "r²SCAN can choose the wrong magnetic order, or give one to a crystal that really has none."], "caution": "The crystal's structure or ground state is in some doubt; see the notes after the results.", "values": {"band_gap_eV": 5.67, "gap_type": "direct", "valence_top_at": "Γ", "conduction_bottom_at": "Γ", "least_direct_gap_eV": 5.67, "band_gap_with_spin_orbit_eV": null}, "structure": {"cell": {"a": 6.889, "c": 12.548}, "sites": [["Gd", "8b", 0.1227, 0.3501, 0.1152], ["Ge", "8b", 0.0985, 0.1549, 0.629], ["O", "4a", 0.8038, 0.8038, 0], ["O", "8b", 0.0276, 0.0756, 0.8752], ["O", "8b", 0.0607, 0.6615, 0.1777], ["O", "8b", 0.143, 0.3105, 0.2959]], "relaxed_in": "r²SCAN", "starting_structure": "a calculated one from the Open Quantum Materials Database"}, "ground_state": {"method": "r²SCAN", "program": "dft", "energy_above_hull_meV_per_atom": 0, "band_gap_eV": 4.5, "magnetic_order": "antiferromagnetic", "kind_of_order_is_decided_in_this_method": false}, "notes_on_the_results": {"notes": ["The remaining notes are on the crystal's structure and ground state.", "The magnetic order is undecided, since the lowest states are too close to rank with confidence."], "on_the_method": {"known_error": "In our tests on crystals other than halides to which it gave 4 to 6 eV, HSE06 missed 14 measured band gaps by 0.4 eV on average, nearly always too narrow, and 28 edges of absorption by as much, either way."}}, "run_times": {"this_property": ["HSE06 single point with band energies (44 atoms, 8 k-points, bands at 4 k-points, spin-polarised): 1.8 min on 32 vCPUs (AMD EPYC)."]}}